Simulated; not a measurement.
{"formula": "Y3RhCu2", "space_group": "P4/mmm", "property": "optical response and colour of a metal", "method": {"name": "r²SCAN", "program": "dft", "known_error": "In our tests on 21 metals, its reflectance near 633 nm missed the measured one by 4 percentage points in the median, but by 19 to 28 in copper, TiN and AuAl₂, and in an earlier test by 38 in VN."}, "notes": ["The spectrum is that of independent particles, without local fields or spin–orbit coupling. The free electrons' damping isn't calculated, but taken as 0.1 eV. The transitions between bands are smeared by 0.1 eV, and their lifetimes, which would smooth peaks and dips, are left out.", "A reflectance is a flat surface's at normal incidence, and the colour is that of its mirror reflection in daylight. They and ε are means over polarisations. The film is free-standing and has that mean ε, and the sunlight is AM1.5G. The sphere is far smaller than the wavelength, and a value for a range is a mean over photon energy.", "r²SCAN puts the filled d bands of Cu too high, so any transitions from them begin too low, in a true metal by some tenths of an eV.", "The lowest plasmon is taken as the first energy at which ε₁ rises through zero with an ε₂ under 2, or under 5 if that zero is sharp. The strongest peak of energy loss can lie far higher. Over 8 eV ε₁ often grazes zero, so the plasmon can be many eV wide, and another zero could have counted. Its energy hasn't been tested against measurement."], "values": {"unscreened_plasma_energy_of_free_electrons_eV": 4.53, "least_unscreened_plasma_energy_over_polarisations_eV": 3.6, "polarisation_of_plasmon_and_onset": "across c", "lowest_plasmon_eV": 11.74, "interband_onset_eV": null, "reflectance_percent": {"450 nm": 37, "550 nm": 41, "633 nm": 48, "650 nm": 50}, "permittivity_at_633_nm": {"ε1": -3.2, "ε2": 8.6}, "interband_ε2": {"0.5 eV": 82, "0.75 eV": 36, "1 eV": 25, "1.25 eV": 15, "1.5 eV": 10, "2 eV": 8.3, "3 eV": 7.8, "5 eV": 9.6}, "plasmonic_quality_−ε1/ε2_at_633_nm": 0.37, "colour_CIELAB": {"L*": 71, "a*": 4, "b*": 7, "C*": 8}, "sunlight_absorbed_by_an_opaque_piece_percent": 40, "daylight_through_a_10_nm_film_percent": 46, "width_of_hyperbolic_range_eV": 0.0, "absorption_of_a_small_sphere_in_water_um2_per_um3": {"400 to 700 nm": 27, "700 to 1350 nm": 7.2}, "mean_interband_ε2_from_800_to_2500_nm": 28}, "structure": {"cell": {"a": 3.449, "c": 10.362}, "sites": [["Y", "1a", 0, 0, 0], ["Y", "2g", 0, 0, 0.3374], ["Rh", "1d", 0.5, 0.5, 0.5], ["Cu", "2h", 0.5, 0.5, 0.1694]], "relaxed_in": "r²SCAN", "starting_structure": "a calculated one from the Alexandria database"}, "ground_state": {"method": "r²SCAN", "program": "dft", "energy_above_hull_meV_per_atom": 37, "magnetic_order": "none"}, "notes_on_the_results": {"notes": ["The free electrons' plasma energy is 4.53 eV (4.9 across c and 3.6 along c). The plasmon is given for light polarised across c, where the crystal conducts best. That polarisation's ε₁ first rises through zero at 2.24 eV, but with an ε₂ of 7.2 that is too damped to count as a plasmon. The lowest zero that is sharp, or has little loss, is the plasmon at 11.74 eV.", "Up to 8 eV, the mean ε₂ of the transitions between bands has a local peak of 11 at 4.4 eV. For light polarised across c, the ε₂ of the transitions between bands is already over 1 at 0.3 eV, the lowest energy that is looked at, so no onset is given. A clear window, in which it stays under 1 just above the plasmon, is looked for only where the plasmon lies under 5 eV.", "At 633 nm, by axis, ε is −2.2 + 6.8i across c and −5.1 + 12i along c. Depending on the polarisation, it reflects 44% across c and 56% along c, a contrast of 11 points by the unrounded values.", "The absorption of a small sphere of it in water has no strong, clear peak between 0.5 and 5 eV. The sphere's plasmon needs ε₁ near −3.5 and a small ε₂.", "From 2.25 eV to 2.60 eV, ε₁ is negative for one polarisation and positive for another, and that is the widest of several such stretches. But to count as hyperbolic it has to be larger in size than ε₂ in both, and no such range is 0.05 eV wide. Within that stretch it comes nearest at 2.46 eV, where ε is 1.2 + 8.3i across c and −1.1 + 7.7i along c."]}, "run_times": {"this_property": ["r²SCAN single point with independent-particle optics (6 atoms, 486 k-points, 102 bands, k·p interpolation between the k-points): 40 s on 4 vCPUs (AMD EPYC)."]}}